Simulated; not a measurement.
{"formula": "VCr5Ga2", "space_group": "P-4m2", "property": "magnetic moments under pressure", "method": {"name": "r²SCAN, from cells of slightly less and more volume with the shape and atoms relaxed, at 0 K", "program": "dft", "known_error": "In our tests of r²SCAN on three strongly magnetic metals, the net moment's fall with pressure was within 12% of the measured one in two of them, but three times too small in YFe₂, and in 29 crystals whose d ln m/d ln V was 1 or more, another meta-GGA found no magnetic order in half, and typically differed by a factor of two in the rest."}, "notes": ["The remaining notes are on the crystal's structure and ground state.", "r²SCAN puts the magnetic metals Cr, Fe and Co too low in energy beside many of their compounds, so one that has been made can seem unstable, most of all where that element is among its competing phases.", "r²SCAN can give a metal moments that are too large, or that the real one lacks, and can choose the wrong order."], "caution": "Some of these results are doubtful; see the notes after them.", "structure": {"cell": {"a": 4.596, "c": 4.572}, "sites": [["V", "1a", 0, 0, 0], ["Cr", "1d", 0, 0, 0.5], ["Cr", "4k", 0.252, 0.5, 0.2485], ["Ga", "2g", 0, 0.5, 0.7467]], "relaxed_in": "r²SCAN", "starting_structure": "a calculated one from the Open Quantum Materials Database"}, "values": {"log_moment_slope_with_log_volume": 13.8, "hydrostatic_bulk_modulus_GPa": 200}, "ground_state": {"method": "r²SCAN", "program": "dft", "energy_above_hull_meV_per_atom": 172, "magnetic_order": "antiferromagnetic"}, "notes_on_the_results": {"notes": ["With 2% less and more volume (steps of 0.02 in ln V), and the shape and atoms relaxed, in the same magnetic order, the pressure changes by +4.22 and −3.78 GPa, which is a bulk modulus of 200 GPa. Each 1% of volume changes a by 0.33% and c by 0.34%.", "The integral of the spin density's size, which is 0.27 μB per atom, changes by −29.29% when squeezed and by +25.83% when stretched, so d ln m/d ln V is 13.78.", "Its elastic constants didn't settle whether the structure is mechanically stable, and these results are for it with its symmetry kept."]}, "run_times": {"this_property": ["r²SCAN relaxation in a fixed cell, 6 runs (16 atoms, 448 k-points, spin-polarised): from 34 s (1 step) to 1.8 min (5 steps) on 16 vCPUs (AMD EPYC), summing to 7.7 min."]}}